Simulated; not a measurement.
{"formula": "K3YPu2S6", "space_group": "C2/m", "property": "altermagnetism and spin splitting", "method": {"name": "r²SCAN+rVV10", "program": "dft", "known_error": "Its classing of a given order agreed with a second analysis for all 137 antiferromagnets in our tests, so it is as sure as the calculated order and structure."}, "notes": ["These values belong to the calculated collinear order, which may well not be the real one, and another order would have others.", "The values leave out spin–orbit coupling.", "The remaining notes are on the crystal's structure and ground state.", "A partly filled 5f shell has several states in r²SCAN, and a calculation can end in one that is up to 0.1 eV per atom above the lowest, with another gap and another ranking of the magnetic orders.", "The moments on plutonium are the spins alone, without the orbital moment, which opposes the spin and is usually as large or larger. The real moments on plutonium, and their order, may be quite different, or they may vanish. With five 5f electrons plutonium's real moment is about 1 μB at most, and with six it is zero, so a larger spin here doesn't mean a larger real moment.", "r²SCAN puts the filled 5f levels of plutonium too high and the empty ones too low, so the real gap may be much wider than r²SCAN's.", "With spin–orbit coupling a gap in r²SCAN+rVV10 is usually too narrow, so it needn't be nearer the real one than the gap without.", "r²SCAN+rVV10 can choose the wrong magnetic order, or give one to a crystal that really has none."], "caution": "The crystal's structure or ground state is in some doubt; see the notes after the results.", "values": {"is_altermagnet": false, "largest_spin_moment_within_a_sphere_μB": 4.73}, "structure": {"cell": {"a": 7.105, "b": 12.308, "c": 7.614, "beta": 108.06}, "sites": [["K", "2a", 0, 0, 0], ["K", "4g", 0, 0.3327, 0], ["Y", "2d", 0, 0.5, 0.5], ["Pu", "4h", 0, 0.1666, 0.5], ["S", "4i", 0.2403, 0, 0.7057], ["S", "8j", 0.2327, 0.3359, 0.7056]], "relaxed_in": "r²SCAN+rVV10", "starting_structure": "a calculated one from the Alexandria database"}, "ground_state": {"method": "r²SCAN+rVV10", "program": "dft", "energy_above_hull_meV_per_atom": 0, "magnetic_order": "antiferromagnetic"}, "notes_on_the_results": {"notes": ["In the calculated order, spins are opposed in 1/3 of the Pu–Pu pairs at 4.10 Å. The real crystal's pattern can be another.", "It isn't an altermagnet, since a translation takes one spin's atoms to the other's, which makes the two spins' bands the same at every k-point. None of the orders that were searched is one.", "The remaining notes are on the crystal's structure and ground state.", "In its magnetic order, a distortion shifts atoms by up to 0.01 Å, which is averaged out in the structure that is given.", "The ground state's band edges weren't searched for again with spin–orbit coupling, so its gap with that may be too wide."]}}